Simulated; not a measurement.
{"formula": "Sn3GeO5", "space_group": "P2_1", "property": "surface energy and band edges", "of": {"face": "(1 0 1)", "termination": "Sn, with Sn at 0.14 Å and 2 O at 0.28 Å beneath it as cut"}, "method": {"name": "r²SCAN on a slab, with HSE06 for the band edges that are marked so", "program": "dft", "known_error": "In our tests on ten faces, ionisation energies were on average 0.4 eV off in HSE06 and 0.8 in r²SCAN, and up to 1.1 and 1.7 too low (MgO), and seven faces' affinities 0.3 and 0.4 eV off on average, and up to 0.9 and 1.2; the surface energy is untested."}, "notes": ["The cut breaks 7.5 Sn–O (2.32 to 2.44 Å) bonds per nm², besides 5.0 Sn–O (2.85 to 2.89 Å) contacts, for the two new faces together.", "The slab is bare and stoichiometric. A learned potential (PET-OMat) chose its cut and starting positions, from which r²SCAN relaxed it, with its middle held. A reconstruction may have been missed.", "The values leave out spin–orbit coupling.", "The remaining notes are on the crystal's structure and ground state.", "The gap in r²SCAN is typically 20 to 30% too narrow, by our tests."], "structure": {"cell": {"a": 5.392, "b": 10.031, "c": 5.498, "beta": 93.49}, "sites": [["Sn", "2a", 0.0002, 0, 0.0042], ["Sn", "2a", 0.0592, 0.7475, 0.5074], ["Sn", "2a", 0.4724, 0.2474, 0.0554], ["Ge", "2a", 0.4535, 0.0237, 0.5594], ["O", "2a", 0.1711, 0.6674, 0.8574], ["O", "2a", 0.2388, 0.5762, 0.3614], ["O", "2a", 0.2818, 0.0888, 0.799], ["O", "2a", 0.3212, 0.094, 0.2869], ["O", "2a", 0.4235, 0.8492, 0.5583]], "relaxed_in": "r²SCAN", "starting_structure": "a calculated one from the Open Quantum Materials Database", "slab": {"atoms": 90, "thickness_A": 18.7, "surface_cell": {"a": 7.93, "b": 10.03, "gamma": 90.0}}}, "values": {"surface_energy_J_per_m2": 0.17, "ionisation_energy_eV": 5.03, "electron_affinity_eV": 3.15, "ionisation_energy_hse06_eV": 5.28, "electron_affinity_hse06_eV": 2.95, "gap_at_face_eV": 1.88, "tensile_surface_stress_averaged_over_directions_N_per_m": 0.3, "outer_atoms_move_out_from_slab_middle_A": {"Sn": -0.02}}, "ground_state": {"method": "r²SCAN", "program": "dft", "energy_above_hull_meV_per_atom": 90, "magnetic_order": "none"}, "run_times": {"this_property": ["The learned potential PET-OMat, first guess at the structure, which DFT may not use (18 atoms): 19 s on 4 vCPUs (Intel Xeon).", "The learned potential PET-OMat, screening and relaxations of candidate slabs, 2 runs (at most 128 atoms): 2.1 min (1 face) and 11 min (13 faces) on 16 vCPUs.", "r²SCAN relaxation in a fixed cell (54 atoms, 6 k-points, cell with vacuum, 6 steps): 4.7 min on 4 vCPUs (Intel Xeon Platinum 8124M).", "r²SCAN relaxation in a fixed cell, 3 runs (6 k-points, cell with vacuum): from 27 s (36 atoms, 6 steps) to 94 s (90 atoms, 7 steps) on 16 vCPUs (AMD EPYC), summing to 2.5 min.", "r²SCAN single point, 5 runs: from 21 s (18 atoms, 42 k-points) to 72 s (54 atoms, 6 k-points, cell with vacuum) on 4 vCPUs (AMD EPYC), summing to 3.7 min.", "r²SCAN single point, 3 runs (cell with vacuum): from 14 s (54 atoms, 4 k-points) to 48 s (90 atoms, 6 k-points) on 16 vCPUs (AMD EPYC), summing to 89 s.", "r²SCAN single point with band energies, 2 runs (cell with vacuum): 53 s (54 atoms, 8 k-points, bands at 18 k-points) and 1.9 min (90 atoms, 6 k-points, bands at 14 k-points) on 16 vCPUs (AMD EPYC).", "r²SCAN single point with band energies, 2 runs (18 atoms, bands at 1 k-point): 16 s (24 k-points) and 22 s (45 k-points) on 4 vCPUs (AMD EPYC).", "HSE06 single point with band energies (18 atoms, 45 k-points, bands at 7 k-points): 56 s on 16 vCPUs (AMD EPYC).", "HSE06 single point, 2 runs (cell with vacuum): 66 s (54 atoms, 4 k-points) and 81 s (36 atoms, 6 k-points) on 16 vCPUs (AMD EPYC).", "Together these used 6.8 vCPU-hours.", "These runs were for 2 cuts of its faces together."]}}